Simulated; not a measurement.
{"formula": "ScHf2Co3", "space_group": "P-3m1", "property": "plasma frequency and Fermi velocity", "method": {"name": "r²SCAN", "program": "The DFT code and BoltzTraP2 26.3.1", "known_error": "In our tests on 28 metals, its plasma frequencies missed the measured ones by 13% in the median and were mostly too high, most of all in the magnets Fe and FeSn, at 1.7 and 2.6 times the measured."}, "notes": ["BoltzTraP2 interpolated the bands from 2234 irreducible k-points. The sums over the Fermi surface are at 300 K, without spin–orbit coupling. The plasma frequency is Drude's, unscreened. All electrons are taken to have one mean free path λ, which isn't calculated. Correlations that make electrons heavier are left out.", "These are the figures of the magnetic order that is given, and can change much with that order.", "The remaining notes are on the crystal's structure and ground state.", "r²SCAN puts the magnetic metals Cr, Fe and Co too low in energy beside many of their compounds, so one that has been made can seem unstable, most of all where that element is among its competing phases.", "r²SCAN can give a metal moments that are too large, or that the real one lacks, and can choose the wrong order."], "values": {"plasma_frequency_eV": 4.22, "rms_fermi_velocity_1e5_m_per_s": 5.22, "resistivity_times_mean_free_path_1e-16_ohm_m2": 15.0, "lowest_plasma_frequency_eV": 4.01, "highest_plasma_frequency_eV": 4.33, "resistivity_times_mean_free_path_along_best_axis_1e-16_ohm_m2": 14.3, "resistivity_times_mean_free_path_along_worst_axis_1e-16_ohm_m2": 16.6, "spin_polarisation_of_current_percent": 72}, "structure": {"cell": {"a": 4.464, "c": 10.936}, "sites": [["Sc", "2d", "1/3", "2/3", 0.1652], ["Hf", "1a", 0, 0, 0], ["Hf", "1b", 0, 0, 0.5], ["Hf", "2d", "1/3", "2/3", 0.6696], ["Co", "2c", 0, 0, 0.2528], ["Co", "2d", "1/3", "2/3", 0.4199], ["Co", "2d", "1/3", "2/3", 0.917]], "relaxed_in": "r²SCAN", "starting_structure": "a calculated one from the Alexandria database"}, "ground_state": {"method": "r²SCAN", "program": "dft", "energy_above_hull_meV_per_atom": 3, "magnetic_order": "ferromagnetic"}, "notes_on_the_results": {"notes": ["The plasma frequency is 4.33 eV in the ab plane and 4.01 along c, with a root mean square of 4.22.", "The resistivity times λ is 14.3 × 10⁻¹⁶ Ω m² in the ab plane and 16.6 along c, with a harmonic mean of 15.0.", "The mean plasma frequency is 3.91 eV for the majority spin and 1.59 eV for the minority spin, which add in squares. In these sums the two spins have 0.33 and 0.07 states per eV and atom, with root-mean-square velocities of 5.32 and 4.72 × 10⁵ m/s. With one relaxation time, the current's spin polarisation is 72%, in favour of the majority spin."]}, "run_times": {"this_property": ["r²SCAN single point with band energies, 14 runs (12 atoms, 605 k-points, spin-polarised): from 27 s (bands at 447 k-points) to 2.4 min (bands at 320 k-points) on 16 vCPUs, summing to 16 min.", "BoltzTraP2, band interpolation and Boltzmann transport, 5 runs (12 atoms): from 4 s (10 bands, 60 irreducible k-points) to 32 s (12 bands, 2,234 irreducible k-points) on 4 vCPUs (AMD EPYC), summing to 55 s.", "Together these used 4.2 vCPU-hours."]}}